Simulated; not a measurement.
{"formula": "C10H16N4O9Pb", "space_group": "P-1", "property": "relaxed structure and formation energy", "method": {"name": "r²SCAN+rVV10", "program": "dft", "known_error": "On molecular and organic crystals with hydrogen in our tests, none with a Hubbard U, it put 14 formation energies 0.1 eV per atom below their measured enthalpies, and made volumes 5% too small, on average. Its competing phases and elements may have used any of our builds. Put on one zero, their energies agreed within 0.13 meV per atom in nine of ten, but about one magnetic run in fifty ended in another state."}, "notes": ["The values with spin–orbit coupling rest on a further run, with no atom moved. All the others leave it out.", "The hull is built from a list of measured and predicted phases of these elements, in the same method. Most of those were relaxed by a learned potential and then loosely by DFT, which in a few left the potential's cell as it was.", "Without spin–orbit coupling, which lowers free atoms of Tl, Pb, Bi and Po, the cohesive energy is too high.", "The formation energy leaves out zero-point energy, which matters with so much hydrogen.", "The cohesive energy is relative to free atoms, and not to free molecules.", "An organic compound can lie far above the hull and still keep, since its bonds change only over high barriers.", "The groups are judged by their atoms' distances, and leave out bonds to metals.", "A label such as N1 counts that element's sites, in the structure's order.", "The formation energy is relative to N₂ molecules, H₂ molecules, fcc Pb, graphite and O₂ molecules.", "Our list of phases has no other structure of this formula, so none was compared.", "In a crystal of molecules, the gap in r²SCAN+rVV10 was typically 35 to 45% narrower than by G₀W₀ in our tests."], "values": {"formation_energy_eV_per_atom": -0.553, "energy_above_hull_meV_per_atom": 203, "cohesive_energy_eV_per_atom": 4.61, "band_gap_eV": 2.14, "gap_is_direct": true, "least_direct_gap_eV": 2.14, "density_g_per_cm3": 2.42, "volume_Å3_per_atom": 9.31, "magnetic_order": "none", "formation_energy_with_spin_orbit_eV_per_atom": -0.544, "band_gap_with_spin_orbit_eV": 2.12, "least_direct_gap_with_spin_orbit_eV": 2.12, "covalent_groups_of_non_metals_per_formula_unit": {"C5H3N2O2": 2, "H2O": 5}, "dimensions_of_bonding": 0, "is_polar": false, "nearest_neighbours_Å": {"H–O": 0.97, "H–C": 1.08, "C–O": 1.25, "N–C": 1.33, "N–N": 1.33, "C–C": 1.38, "Pb–O": 2.6}, "neighbours": {"N1 and N2": "1 C at 1.33 Å, 1 N at 1.33 Å (C–N–N 120°) and 1 Pb at 2.83 to 2.91 Å", "N3 and N4": "1 N at 1.33 Å and 1 C at 1.33 Å (N–N–C 119 to 120°)", "H1, H3, H4, H8, H9 and H13": "1 C at 1.08 Å", "H2, H6, H11, H12, H14 and H16": "1 O at 0.97 to 0.98 Å, facing 1 O at 1.82 to 1.92 Å (O–H···O 161 to 176°)", "H5 and H15": "1 O at 0.98 to 0.99 Å, facing 1 N at 1.75 to 1.93 Å (O–H···N 165 to 172°)", "H7 and H10": "1 O at 0.98 Å, facing 1 O at 1.73 to 1.75 Å (O–H···O 166 to 173°)", "Pb": "7 O at 2.60 to 2.80 Å and 2 N at 2.83 and 2.91 Å", "C1, C4, C6 and C9": "1 H at 1.08 Å, 1 N at 1.33 Å and 1 C at 1.39 to 1.40 Å (N–C–C 123 to 124°)", "C2 and C10": "2 O at 1.25 to 1.26 Å (125 to 126° apart) and 1 C at 1.50 to 1.51 Å", "C3 and C8": "1 H at 1.08 Å and 2 C at 1.38 to 1.39 Å (C–C–C 117°)", "C5 and C7": "3 C at 1.38 to 1.51 Å", "O1 and O3": "1 C at 1.25 to 1.26 Å and 1 Pb at 2.64 to 2.73 Å (C–O–Pb 91 to 95°)", "O2, O6 and O9": "2 H at 0.97 to 0.99 Å (105 to 107° apart) and 1 Pb at 2.60 to 2.64 Å", "O4": "2 H at 0.98 Å (105° apart) and 2 Pb at 2.68 and 2.80 Å (Pb–O–Pb 107°)", "O5": "2 H at 0.98 Å (107° apart)", "O7 and O8": "1 C at 1.25 to 1.26 Å"}, "shortest_distances_of_other_pairs_Å": {"Pb–C": 3.02}, "lowest_mixture_of_other_formulas": [{"formula": "(NH4)2CO3·H2O", "space_group": "Pnma", "share_of_atoms": 0.425, "formation_energy_eV_per_atom": -0.855, "structure_is_from": "OQMD"}, {"formula": "NH4CH2O2N", "space_group": "Ibam", "share_of_atoms": 0.275, "formation_energy_eV_per_atom": -0.731, "structure_is_from": "the Materials Project"}, {"formula": "C", "share_of_atoms": 0.175}, {"formula": "PbCO3", "space_group": "Pnma", "share_of_atoms": 0.125, "formation_energy_eV_per_atom": -1.531, "structure_is_from": "the Materials Project"}], "energy_above_that_mixture_meV_per_atom": 203}, "structure": {"cell": {"a": 6.772, "b": 9.157, "c": 12.693, "alpha": 92.23, "beta": 104.57, "gamma": 100.96}, "sites": [["N", "2i", 0.0381, 0.2509, 0.4218], ["N", "2i", 0.1147, 0.2773, 0.5295], ["N", "2i", 0.2724, 0.6552, 0.0219], ["N", "2i", 0.3254, 0.6218, 0.1248], ["H", "2i", 0.0022, 0.3258, 0.2709], ["H", "2i", 0.2005, 0.0289, 0.1735], ["H", "2i", 0.1851, 0.5815, 0.8595], ["H", "2i", 0.2009, 0.5887, 0.3426], ["H", "2i", 0.2913, 0.8685, 0.0338], ["H", "2i", 0.3026, 0.1444, 0.2754], ["H", "2i", 0.2999, 0.9081, 0.4892], ["H", "2i", 0.2822, 0.2505, 0.0869], ["H", "2i", 0.2837, 0.4243, 0.6602], ["H", "2i", 0.3387, 0.0791, 0.4805], ["H", "2i", 0.2665, 0.0265, -0.0052], ["H", "2i", 0.3748, 0.8105, 0.7543], ["H", "2i", 0.3783, 0.463, 0.2324], ["H", "2i", 0.4416, 0.9312, 0.8531], ["H", "2i", 0.4211, 0.7682, 0.2294], ["H", "2i", 0.4569, 0.8034, 0.3559], ["Pb", "2i", 0.1147, 0.0438, 0.6792], ["C", "2i", 0.0703, 0.3589, 0.3574], ["C", "2i", 0.1688, 0.2776, 0.8646], ["C", "2i", 0.1847, 0.5019, 0.3972], ["C", "2i", 0.2229, 0.5466, 0.9415], ["C", "2i", 0.2227, 0.3966, 0.9588], ["C", "2i", 0.2284, 0.4109, 0.5719], ["C", "2i", 0.2709, 0.5283, 0.5087], ["C", "2i", 0.2785, 0.3635, 0.066], ["C", "2i", 0.3292, 0.4815, 0.1468], ["C", "2i", 0.4039, 0.6768, 0.561], ["O", "2i", 0.0893, 0.3124, 0.7711], ["O", "2i", 0.1686, 0.09, 0.2296], ["O", "2i", 0.2107, 0.1519, 0.886], ["O", "2i", 0.2318, 0.9934, 0.4864], ["O", "2i", 0.3055, 0.9733, 0.0596], ["O", "2i", 0.3189, 0.8668, 0.8025], ["O", "2i", 0.4474, 0.7717, 0.4962], ["O", "2i", 0.4634, 0.6956, 0.663], ["O", "2i", 0.5089, 0.1555, 0.7082]], "relaxed_in": "r²SCAN+rVV10", "before_relaxation": {"source": "a measured one from the Crystallography Open Database", "space_group": "P-1", "cell": {"a": 7.076, "b": 9.297, "c": 12.83, "alpha": 92.05, "beta": 105.13, "gamma": 102.85}, "sites": [["N", "2i", 0.0425, 0.2525, 0.4237], ["N", "2i", 0.1246, 0.2794, 0.5304], ["N", "2i", 0.2595, 0.6394, 0.0184], ["N", "2i", 0.315, 0.6062, 0.1197], ["H", "2i", 0.0079, 0.3389, 0.2863], ["H", "2i", 0.172, 0.018, 0.185], ["H", "2i", 0.1731, 0.5571, 0.8667], ["H", "2i", 0.194, 0.5769, 0.3532], ["H", "2i", 0.247, 0.877, 0.025], ["H", "2i", 0.259, 0.16, 0.26], ["H", "2i", 0.277, 0.918, 0.467], ["H", "2i", 0.2907, 0.2606, 0.0748], ["H", "2i", 0.2916, 0.4317, 0.6458], ["H", "2i", 0.316, 0.072, 0.479], ["H", "2i", 0.318, 0.024, 0.007], ["H", "2i", 0.347, 0.845, 0.736], ["H", "2i", 0.3631, 0.4503, 0.2115], ["H", "2i", 0.43, 0.925, 0.838], ["H", "2i", 0.443, 0.785, 0.229], ["H", "2i", 0.471, 0.769, 0.339], ["Pb", "2i", 0.1155, 0.0489, 0.676], ["C", "2i", 0.0682, 0.36, 0.3606], ["C", "2i", 0.1684, 0.2701, 0.8588], ["C", "2i", 0.1807, 0.5029, 0.3995], ["C", "2i", 0.2131, 0.5332, 0.9376], ["C", "2i", 0.222, 0.386, 0.9548], ["C", "2i", 0.2351, 0.4143, 0.571], ["C", "2i", 0.2716, 0.5309, 0.5091], ["C", "2i", 0.2804, 0.3556, 0.0582], ["C", "2i", 0.3247, 0.4707, 0.1396], ["C", "2i", 0.4044, 0.6811, 0.5601], ["O", "2i", 0.0922, 0.3005, 0.7692], ["O", "2i", 0.1694, 0.0786, 0.2362], ["O", "2i", 0.2153, 0.1496, 0.8788], ["O", "2i", 0.2317, 0.9914, 0.485], ["O", "2i", 0.292, 0.9669, 0.0561], ["O", "2i", 0.3206, 0.8717, 0.7946], ["O", "2i", 0.4408, 0.7751, 0.4972], ["O", "2i", 0.4666, 0.6974, 0.6607], ["O", "2i", 0.4919, 0.1749, 0.707]]}}, "measured": ["Measured at an unlisted temperature: a = 7.076 Å, b = 9.297 Å, c = 12.830 Å, α = 92.05°, β = 105.13° and γ = 102.85° (Starosta and Leciejewicz, Acta Crystallographica E, 2009; COD 2223660). The relaxed volume is 5.8% smaller. In the measured cell, the relaxed fractional coordinates put every atom but H within 0.24 Å of its measured place, and every H within 0.46 Å. A measured place of H is often rough, above all where it was found with X-rays, which hardly see H and put it too near the atom that it is bonded to. One C atom's 2 nearest O in the measured crystal lie at a mean of 1.23 Å, and in the relaxed one the same atoms lie at a mean of 1.26 Å. Either the calculation or the measurement may be at fault, since published coordinates are often much less sure than the cell."], "notes_on_the_results": {"notes": ["DFT reaches this structure both by itself and after a learned potential has taken the relaxation's first steps. No distortion of lower symmetry was looked for, except any that an order of spins or orbitals brings, so the crystal may be unstable against one.", "Its volume ends 6% smaller than in the measured structure from which it began. The calculation leaves out thermal and zero-point expansion.", "Through its 2 N and 7 O, Pb shares an edge with 1 Pb. That count leaves out C.", "The strongest bonds, judged by their lengths, form separate Pb₂C₂₀O₁₆N₈H₂₈ and H₂O groups, and the shortest contact between those is H–O at 1.73 Å. That joins two of one kind of part, and not parts of different kinds. Between atoms other than H it is O–O at 2.71 Å.", "No moments survive from a start with parallel spins.", "The band gap is direct, at the zone-boundary point k = (0, 0.5, 0). The valence bands are as high at a point near k = (0.22, 0.24, −0.11), to within 0.01 eV. The conduction bands are as low at Γ, to within 0.01 eV. Here k is in the reciprocal axes of the conventional cell."]}, "run_times": {"relaxation_and_ground_state": ["The learned potential PET-MAD, first guess at the structure, which DFT may not use (80 atoms): 35 s on 4 vCPUs (Intel Xeon).", "r²SCAN+rVV10 single point, 3 runs (80 atoms): from 15 s (12 k-points) to 36 s (16 k-points, spin-polarised) on 16 vCPUs (Intel Xeon), summing to 86 s.", "r²SCAN+rVV10 relaxation, 3 runs (80 atoms): from 34 s (12 k-points, 9 steps) to 88 s (18 k-points, 11 steps) on 16 vCPUs (Intel Xeon), summing to 2.9 min.", "r²SCAN+rVV10 single point with band energies, 2 runs (80 atoms, 18 k-points): 34 s (bands at 29 k-points) and 53 s (bands at 67 k-points) on 16 vCPUs (Intel Xeon).", "r²SCAN+rVV10+SOC single point with band energies (80 atoms, 12 k-points, bands at 10 k-points): 22 s on 16 vCPUs (AMD EPYC).", "Together these used 1.7 vCPU-hours."]}}